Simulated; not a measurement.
{"formula": "K2LiNpS4", "space_group": "P2/m", "property": "band gap", "method": {"name": "HSE06, without phonons or spin–orbit coupling", "program": "dft", "known_error": "We have no test on such magnets, and in our tests on four magnetic dioxides of actinides HSE06 missed the measured gap by 0.3 eV on average."}, "notes": ["Whether the gap is direct is judged in the zone of the magnetic cell, which is twice as large as the crystal's primitive cell and folds its bands.", "Spin–orbit coupling, which is left out, splits a partly filled f shell, and may change this gap markedly.", "The remaining notes are on the crystal's structure and ground state.", "A partly filled 5f shell has several states in r²SCAN, and a calculation can end in one that is up to 0.1 eV per atom above the lowest, with another gap and another ranking of the magnetic orders.", "The ground state's moments on neptunium are the spins alone, without the orbital moments that spin–orbit coupling brings. The real moments on neptunium, and their order, may be quite different, or they may vanish.", "r²SCAN puts the filled 5f levels of neptunium too high and the empty ones too low, so the real gap may be much wider than r²SCAN's.", "r²SCAN can choose the wrong magnetic order, or give one to a crystal that really has none."], "values": {"band_gap_eV": 1.69, "gap_type": "indirect, but nearly direct", "least_direct_gap_eV": 1.72, "band_gap_with_spin_orbit_eV": null}, "structure": {"cell": {"a": 6.688, "b": 4.083, "c": 7.577, "beta": 107.24}, "sites": [["K", "1a", 0, 0, 0], ["K", "1e", 0.5, 0.5, 0], ["Li", "1f", 0, 0.5, 0.5], ["Np", "1g", 0.5, 0, 0.5], ["S", "2m", 0.2572, 0, 0.6963], ["S", "2n", 0.2721, 0.5, 0.302]], "relaxed_in": "r²SCAN", "starting_structure": "a calculated one from the Alexandria database"}, "ground_state": {"method": "r²SCAN", "program": "dft", "energy_above_hull_meV_per_atom": 82, "band_gap_eV": 0.86, "band_gap_with_spin_orbit_eV": 0.75, "magnetic_order": "antiferromagnetic"}, "notes_on_the_results": {"notes": ["HSE06 with spin–orbit coupling isn't set up here for magnets. The change that the coupling makes in r²SCAN would leave a gap of 1.58 eV, but what it does to this partly filled shell there needn't hold in HSE06."]}, "run_times": {"this_property": ["HSE06 single point with band energies, 2 runs (16 atoms, 18 k-points, bands at 8 k-points, spin-polarised): 13 min to 1.7 h each on 16 vCPUs (Intel Xeon).", "PBEsol+U single point, 2 runs (16 atoms, 8 k-points, spin-polarised): 18 s to 1.9 min each on 4 vCPUs (Intel Xeon).", "PBEsol+U search for the lowest filling of the orbitals (16 atoms, 8 k-points, spin-polarised, light settings): 6.2 min on 4 vCPUs (Intel Xeon).", "Together these used 31 vCPU-hours."]}}